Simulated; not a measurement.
{"material": "amorphous Si₈₄Al₁₀P₆ oxide", "nominal_atomic_percent": {"Al": 3.36, "O": 66.44, "P": 2.01, "Si": 28.19}, "how_its_cells_were_made": "The learned potential PET-MAD-S 1.6 cooled 6 melts of about 100 atoms (starting temperature 4300 to 4500 K) at 95 to 99 K/ps, with its pressure corrected to DFT's, to 45% of their starting temperature, and then to 300 K in a few ps. VASP, in r²SCAN+rVV10 without spin, then relaxed each glass's atoms and volume at 0 K. Springs kept the hot anions from pairing. So fast a quench leaves more disorder than a real glass has, and the composition may really crystallise or unmix.", "cells": 6, "density": {"method": "The volume that VASP's r²SCAN+rVV10 gave after the learned potential's quench.", "known_error": "It was 4% from the measured density (root mean square) in 45 oxide glasses and dense films.", "caution": "Some of these results are doubtful; see the notes after them.", "g_per_cm3": 2.26, "notes_on_the_results": {"caution": ["In cell 2, 12% of the volume lies over 2.2 Å from any atom, where another cell of this glass has 3%. Such holes can put the density, the conductivity and the dielectric constants far under a dense film's."]}}, "thermal_conductivity": {"method": "Calculated by the harmonic theory of Allen and Feldman, in r²SCAN+rVV10 without spin, by our plane-wave PAW DFT code. That relaxed each cell's atoms again at its volume, to 0.003 eV/Å, and found its force constants by perturbation theory, at 500 eV and Γ. They were interpolated to 4×4×4 wavevectors, with the long-ranged forces of the Born charges. A mode's diffusivity sums its couplings to the others by the heat flux, and we gave that sum's delta function a Gaussian's standard deviation of 1.5 meV, which is four spacings of the lower half of the modes. The modes have Bose–Einstein statistics, and the structure is frozen at every temperature. Anharmonicity, the long free paths of sound waves, any electrons' heat and a film's interfaces are left out.", "known_error": "It usually reads low, and it failed its check on films. For about 55 bulk oxide glasses at room temperature, it gave a median 0.8 of the measured value, and 0.65 to 1.1 for eight in ten. About a quarter of those were measured as diffusivities, which we multiplied by our own heat capacities. For 19 oxide and nitride films the median was 0.8 too, but that range was 0.5 to 1.6, and it predicted the changes between one laboratory's films no better than assuming none. In–Zn and In–Ga–Zn oxides read 0.45 to 0.75, and no oxide of Hf or Zr could be checked. Other temperatures are nearly unchecked, and the cold values can be much lower still, as Si₃N₄'s was at 100 K.", "numerical_tests": "In tests on three to fourteen oxide cells each, other k-points, a higher cutoff or HSE06 moved the value at 300 K by under 2%. Twice the atoms moved Al₂O₃'s by 2%, and SiO₂'s by −1 ± 8%. VASP's force constants, with our own sum, agreed within 3% in two cells.", "at_300_k_w_per_m_k": 0.887, "its_standard_error_over_the_cells": 0.03, "by_cell_at_300_k_w_per_m_k": {"1": 0.975, "2": 0.813, "3": 0.841, "4": 0.957, "5": 0.845, "6": 0.891}, "thermal_diffusivity_at_300_k_mm2_per_s": 0.534, "by_temperature_w_per_m_k": {"100 K": 0.439, "150 K": 0.611, "200 K": 0.732, "250 K": 0.82, "300 K": 0.887, "400 K": 0.979, "500 K": 1.04, "600 K": 1.08}}, "minimum_thermal_conductivity": {"method": "Cahill and Pohl's formula, for comparison, with the speeds of sound from Voigt's averages of VASP's r²SCAN+rVV10 elastic constants. For those a learned potential proposed how the ions follow a strain.", "known_error": "For about 75 oxides and nitrides, the value at 300 K was a median 1.0 times the measured one, and 0.7 to 1.6 for eight in ten. Such cells' Young's moduli average about a fifth under the measured ones, so the speeds are probably a tenth low.", "longitudinal_and_transverse_speeds_km_per_s": [5.84, 3.46], "at_300_k_w_per_m_k": 1.0, "at_high_temperature_w_per_m_k": 1.2}, "thermodynamics": {"method": "Our harmonic sums over the same r²SCAN+rVV10 modes of our DFT code, at constant volume.", "known_error": "They weren't checked against measurements. They leave out anharmonicity, expansion, the glass transition and the configurational entropy.", "heat_capacity_j_per_g_k": {"100 K": 0.259, "150 K": 0.41, "200 K": 0.537, "250 K": 0.644, "300 K": 0.735, "400 K": 0.875, "500 K": 0.97, "600 K": 1.04}, "vibrational_entropy_at_300_k_j_per_k_and_mole_of_atoms": 14.0, "zero_point_energy_mev_per_atom": 104.0}, "vibrations": {"method": "Our sums over the same harmonic r²SCAN+rVV10 modes and Allen–Feldman diffusivities of our DFT code, with the cells pooled. A participation ratio is 1 where all atoms share a mode's energy equally.", "known_error": "They weren't checked against measurements. In four cells of various glasses, VASP's wavenumbers agreed within about 5 cm⁻¹ (root mean square). So small a cell describes the lowest band poorly, and overstates a localised mode's participation ratio.", "columns": ["per cent of the modes", "their mean diffusivity in mm²/s", "per cent of the conductivity at 300 K", "their mean participation ratio at Γ", "per cent of the infrared intensity at Γ, by the Born charges of every cell"], "by_wavenumber_per_cm": {"0 to 100": [5.8, 0.969, 17.7, 0.49, 0.0], "100 to 200": [11.4, 0.79, 27.3, 0.52, 0.2], "200 to 300": [11.6, 0.633, 20.8, 0.48, 0.9], "300 to 400": [13.3, 0.447, 14.9, 0.49, 4.4], "400 to 500": [11.9, 0.323, 8.5, 0.47, 10.1], "500 to 600": [5.5, 0.27, 2.7, 0.39, 3.2], "600 to 700": [5.1, 0.368, 2.8, 0.37, 3.0], "700 to 800": [6.8, 0.302, 2.4, 0.32, 4.7], "800 to 900": [6.6, 0.157, 1.0, 0.23, 5.3], "900 to 1000": [2.8, 0.061, 0.1, 0.08, 10.6], "1000 to 1100": [8.7, 0.155, 0.7, 0.2, 40.4], "1100 to 1200": [7.6, 0.268, 0.8, 0.24, 13.3], "1200 to 1300": [2.6, 0.235, 0.2, 0.12, 3.6], "1300 to 1400": [0.2, 0.022, 0.0, 0.02, 0.2]}}, "dielectric_response": {"method": "Perturbation theory in r²SCAN+rVV10 by our DFT code, on a shifted 2×2×2 mesh, with the ions' part from the harmonic modes at Γ. One soft mode can dominate that part in a cell, so these are medians over every cell.", "known_error": "These weren't themselves checked against measurements. In 356 oxide cells both constants were a median 2% above those of a method in VASP, whose static constant erred by about 25% against measured oxides. That one was 1.6 to 1.8 times too high for five of nine films with much La or Zr, and only 0.4 to 0.6 of the four highest measured constants, those of Nb₂O₅, SrTa₂O₆, LaLuO₃ and a bismuth borate.", "electronic_dielectric_constant": 2.16, "static_dielectric_constant": 3.96, "mean_born_charges_e": {"Al": 2.64, "O": -1.58, "P": 3.47, "Si": 3.17}}, "run_times": ["r²SCAN+rVV10 relaxation, perturbation theory with a field and Allen–Feldman sums in our DFT code, 6 runs (99 to 101 atoms): 370 to 700 s each on 16 vCPUs (AMD EPYC, Intel Xeon)."]}